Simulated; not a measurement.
{"formula": "KMnF3", "space_group": "Pnma", "property": "magnetocrystalline anisotropy and orbital moments", "method": {"name": "r²SCAN with spin–orbit coupling, in the projected form, by second variation, without the spins' canting", "program": "dft", "known_error": "On insulators with first-row d³ or high-spin d⁵ ions in our tests, it missed the measured anisotropy by up to 0.35 meV per magnetic atom. On eight of those in the DFT code, second variation missed by up to 0.13 meV, which was half of that crystal's measured value, and gave the wrong sign for one with a tiny anisotropy. r²SCAN has no unique form for spins that can tilt. On 60 random magnets with small cells, in the DFT code but with older PAW data and coarser k-meshes, the spin–orbit part in its multicollinear form, which we trust less, differed from the projected form's by a median of 21%, and had the other sign for 6."}, "notes": ["In the calculated order, spins are opposed in all of the Mn–Mn pairs at 4.18 Å and in none at 5.92 Å. The real crystal's pattern can be another.", "Spin–orbit coupling is added to the collinear state by second variation. In r²SCAN the spin moments within atomic spheres are Mn ±4.22 μB. This calculation leaves out the U, so its moments and gap differ from the ground state's. Without spin–orbit coupling, and on a rough k-mesh, the gap is about 3.5 eV.", "The anisotropy is for 0 K, and includes the dipolar energy. We haven't tested the orbital moments against measurements.", "The remaining notes are on the crystal's structure and ground state.", "In our tests on five chlorides and bromides, the gap in r²SCAN with a U was up to 1.5 eV too narrow. We have tested no fluoride, whose gap may be several eV too narrow.", "r²SCAN+U can choose the wrong magnetic order, or give one to a crystal that really has none."], "caution": "Some of these results are doubtful; see the notes after them.", "values": {"anisotropy_constant_MJ_per_m3": 0.0001, "anisotropy_energy_meV_per_magnetic_atom": 0.0001, "easy_axis": "b", "direction_is_clear_of_the_known_error": false, "orbital_moments_μB": {"spins along b": {"Mn": 0.002}, "spins along c": {"Mn": 0.002}}}, "structure": {"cell": {"a": 5.906, "b": 8.368, "c": 5.929}, "sites": [["K", "4c", 0.0136, 0.25, 0.4979], ["Mn", "4a", 0, 0, 0], ["F", "4c", 0.4954, 0.25, 0.5436], ["F", "8d", 0.2277, 0.5224, 0.7277]], "relaxed_in": "r²SCAN+U (U = 1.7 eV on Mn)", "starting_structure": "a calculated one from the Materials Project"}, "ground_state": {"method": "r²SCAN+U", "program": "dft", "energy_above_hull_meV_per_atom": 0, "magnetic_order": "antiferromagnetic"}, "notes_on_the_results": {"notes": ["The easiest direction comes out as b. Spins along c cost 0.0001 meV per magnetic atom more, and along a, the hardest, 0.0001. The barrier between the first two is K = 0.0001 MJ/m³. K is less than semilocal functionals usually miss by in an insulator, so which direction is easier isn't settled.", "In meV per magnetic atom, the energy along c less that along b is made of −0.0001 from spin–orbit coupling in second variation and +0.0002 from the dipolar fields between the atoms (without a sample's shape). Half the change in each element's spin–orbit energy is K +0.0000, Mn −0.0003, F +0.0001. That splits what two elements cause together equally between them, and would add up to the first part if second order were exact.", "Orbital moments are means over a site's atoms, projected on orthogonalised (Löwdin) atomic orbitals, in second variation, and positive where parallel to the atom's spin.", "The dipolar part is summed over the spin density of the run without spin–orbit coupling. It leaves out each atom's field on itself, taking an atom to be all the points that lie nearest to it. With touching spheres as the atoms, it would be +0.0004 meV per magnetic atom, in place of +0.0002.", "In its projected form, r²SCAN sees the spin density only along the direction that is being tested, so a tilt of the spins away from that direction has no exchange field. Symmetry lets the spins cant when they lie along some of these directions. The projected form leaves out the energy of that canting, which can exceed the whole anisotropy, and reverse its sign. Second variation in the multicollinear form, which includes canting but can also give an ion a false anisotropy, above all one of spin ½, would make the whole energy along c less that along b −0.0001 meV per magnetic atom, in place of +0.0001, and c the easiest direction.", "The finest k-mesh has 256 points, with a smearing of 0.05 eV. The directions are compared by their free energies at that smearing. The PAW data and the cutoff, of 627 eV, are the defaults of the DFT code."]}, "run_times": {"this_property": ["r²SCAN single point (20 atoms, 32 k-points, spin-polarised): 26 s on 4 vCPUs (Intel Xeon).", "NumPy and SciPy, dipolar sum over the spin density: 22 s on 4 vCPUs (Intel Xeon).", "r²SCAN single point with force-theorem magnetic anisotropy, continued from the converged state, 3 runs (20 atoms, 32 k-points, spin-polarised): from 1.9 min to 5.7 min (256-point k-mesh for the non-self-consistent bands) on 4 vCPUs (Intel Xeon), summing to 13 min.", "Together these used 54 vCPU-minutes."]}}